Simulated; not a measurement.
{"formula": "La3CrTi3O12", "space_group": "P1", "property": "Bader charges", "method": {"name": "r²SCAN+U (U = 1 eV on Cr and 1.4 eV on Ti), with Bader's analysis of the density", "program": "our DFT code", "known_error": "In our tests on over 100 crystals, our DFT code's and VASP's mean charges of an element differed by 0.01 e in the median, and by about 0.3 e at most, in perchlorates, where our DFT code's match a calculation with all the electrons."}, "notes": ["Sites are numbered by element in the order of the structure's list, and are given only where an element's atoms differ by 0.05 e or more.", "A Bader charge is not an oxidation state: in a salt it's usually smaller, and in an alloy it also counts how the atoms share the space.", "Our own script averages the atoms' charges, and gives any maximum of the density on a bond between two like atoms of a non-metal or metalloid to those atoms.", "The remaining notes are on the crystal's structure and ground state.", "In our tests on oxides, the gap in r²SCAN with a U missed measured ones by 0.5 eV on average, and was about as often too wide as too narrow.", "r²SCAN+U can choose the wrong magnetic order, or give one to a crystal that really has none."], "structure": {"cell": {"a": 5.502, "b": 5.474, "c": 7.769, "alpha": 90, "beta": 89.83, "gamma": 89.94}, "sites": [["La", "1a", 0, 0, 0], ["La", "1a", 0.0052, 0.9976, 0.5116], ["La", "1a", 0.4977, 0.4998, 0.9899], ["Cr", "1a", 0.9957, 0.4991, 0.7484], ["Ti", "1a", 0.4949, 0.9996, 0.7419], ["Ti", "1a", 0.4971, 0.9995, 0.2584], ["Ti", "1a", 0.9939, 0.4992, 0.2667], ["O", "1a", 0.0569, 0.4964, 0.0001], ["O", "1a", 0.2234, 0.2322, 0.2702], ["O", "1a", 0.2366, 0.2357, 0.7311], ["O", "1a", 0.2265, 0.7627, 0.2674], ["O", "1a", 0.2374, 0.7619, 0.7335], ["O", "1a", 0.4422, 1.0016, 0.0007], ["O", "1a", 0.5563, 0.9977, 0.4979], ["O", "1a", 0.739, 0.2475, 0.2095], ["O", "1a", 0.7485, 0.2419, 0.7867], ["O", "1a", 0.7409, 0.7526, 0.2082], ["O", "1a", 0.7489, 0.7568, 0.7884], ["O", "1a", 0.9465, 0.5023, 0.4976]], "relaxed_in": "r²SCAN+U (U = 1 eV on Cr and 1.4 eV on Ti)", "starting_structure": "a calculated one from the Materials Project"}, "values": {"mean_charges_e": {"La": 2.16, "Cr": 1.89, "Ti": 2.37, "O": -1.29}, "charges_of_unlike_sites_e": {"O1": -1.33, "O2": -1.29, "O3": -1.28, "O4": -1.29, "O5": -1.29, "O6": -1.34, "O7": -1.25, "O8": -1.31, "O9": -1.3, "O10": -1.31, "O11": -1.31, "O12": -1.21}, "mean_basin_volumes_Å3": {"La": 17.2, "Cr": 7.4, "Ti": 6.7, "O": 12.7}}, "ground_state": {"method": "r²SCAN+U", "program": "our DFT code", "energy_above_hull_meV_per_atom": 38, "magnetic_order": "antiferromagnetic"}, "notes_on_the_results": {"notes": ["The remaining notes are on the crystal's structure and ground state.", "The crystal's structure is within 0.1 Å of space group Pm."]}, "run_times": {"this_property": ["Our DFT code, r²SCAN+U single point with Bader charges (38 atoms, 96 k-points, spin-polarised): 4.2 min on 16 vCPUs (AMD EPYC)."]}}